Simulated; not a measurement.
{"formula": "SrFeIrO5", "space_group": "P-1", "property": "infrared spectrum", "method": {"name": "PBEsol+U (U = 3.5 eV on Fe and 2.5 eV on Ir), from the harmonic vibrations at Γ and the Born charges", "program": "dft", "known_error": "In our tests of r²SCAN on 200 measured infrared and Raman lines of 41 crystals, half of the frequencies were within 1.6% and nine in ten within 7%, soft ones worst, but no intensity was compared with a measurement; none of those tests was on a magnet or was in PBEsol+U."}, "notes": ["By symmetry, the optical modes are 21Ag, seen in Raman spectra alone; and 24Au, seen in infrared spectra alone.", "Only a few kinds of bond are examined in naming a mode's motion, so it may also stretch others.", "The lines are at their harmonic, transverse frequencies. Stability away from Γ wasn't calculated. Intensities are areas, averaged over directions and for a mole of the formula as it's written. A relative one has the largest as 100, and is null where symmetry forbids the line. Only the main shares of the kinetic energy are given.", "The values leave out spin–orbit coupling.", "The remaining notes are on the crystal's structure and ground state.", "The magnetic orders were compared without spin–orbit coupling, which is strong on Ir, and can change which is lowest.", "r²SCAN+U can choose the wrong magnetic order, or give one to a crystal that really has none."], "caution": "Some of these results are doubtful; see the notes after them.", "values": {"infrared_active_lines": 24, "strongest_line_cm-1": null}, "structure": {"cell": {"a": 5.641, "b": 5.887, "c": 7.276, "alpha": 106.31, "beta": 100.65, "gamma": 108.7}, "sites": [["Sr", "2i", 0.3462, 0.6794, 0.2176], ["Fe", "2i", 0.3069, 0.6813, 0.7291], ["Ir", "1a", 0, 0, 0], ["Ir", "1b", 0, 0, 0.5], ["O", "2i", 0.0635, 0.9176, 0.2401], ["O", "2i", 0.0806, 0.692, 0.8846], ["O", "2i", 0.2534, 0.3444, 0.579], ["O", "2i", 0.2852, 0.8807, 0.5755], ["O", "2i", 0.3678, 0.2235, 0.0741]], "relaxed_in": "r²SCAN+U (U = 2.5 eV on Fe)", "starting_structure": "a calculated one from the Alexandria database"}, "ground_state": {"method": "r²SCAN+U", "program": "dft", "energy_above_hull_meV_per_atom": 33, "magnetic_order": "antiferromagnetic"}, "notes_on_the_results": {"notes": ["In r²SCAN+U the gap is under 0.3 eV, so the crystal was relaxed again in PBEsol+U, with a U of 3.5 eV on Fe and 2.5 eV on Ir. These results are for that crystal, and the structure that is given is the one from which it began. The new cell is 1.0% smaller, and its gap on the k-mesh is 0.28 eV. In PBEsol+U the gap is only 0.27 eV, under the 0.3 eV that we ask of an infrared spectrum. So the spectrum's numbers are only as calculated, and none but the number of lines counts as a value.", "The second strongest line, at 570 cm⁻¹, is 88% as strong as the strongest, so a small error could make them change places.", "The Born charges, as means over directions and each element's atoms, are 2.63 for Sr, 3.56 for Fe, 6.39 for Ir and −2.52 for O. A line's dipole needn't follow from the mean Born charges, since their principal values run from 4.55 to 8.03 for Ir and from −5.36 to −0.95 for O.", "The remaining notes are on the crystal's structure and ground state.", "The crystal's relaxation began in space group C2/c with 16 atoms in the primitive cell, and didn't keep that symmetry.", "The ground state's band edges weren't searched for again with spin–orbit coupling, so its gap with that may be too wide.", "The crystal has moments on Ir, which has no U, and in our tests on such compounds so narrow a gap in r²SCAN+U was typically a seventh of HSE06's."]}, "run_times": {"this_property": ["PBEsol+U single point, 8 runs (32 atoms, spin-polarised): from 7 s (24 k-points) to 35 s (144 k-points) on 16 vCPUs, summing to 2.4 min.", "PBEsol+U search for the lowest filling of the orbitals (32 atoms, 8 k-points, spin-polarised, light settings): 4.2 min on 4 vCPUs (Intel Xeon).", "PBEsol+U relaxation (32 atoms, 60 k-points, spin-polarised, 6 steps): 91 s on 16 vCPUs (Intel Xeon).", "PBEsol+U single point with band energies, 3 runs (32 atoms, 100 k-points, spin-polarised): from 38 s (bands at 15 k-points) to 1.8 min (bands at 216 k-points) on 16 vCPUs (AMD EPYC), summing to 3.4 min.", "PBEsol+U DFPT Γ-point phonons, permittivity and Born charges with their ground state (32 atoms, 100 k-points, further k-points of its own for the field's response, spin-polarised): 43 min on 16 vCPUs (AMD EPYC).", "Together these used 14 vCPU-hours."]}}